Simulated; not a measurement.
{"formula": "CuIn2", "space_group": "Fm-3m", "property": "optical response and colour of a metal", "method": {"name": "r²SCAN", "program": "dft", "known_error": "In our tests on 21 metals, its reflectance near 633 nm missed the measured one by 4 percentage points in the median, but by 19 to 28 in copper, TiN and AuAl₂, and in an earlier test by 38 in VN."}, "notes": ["The spectrum is that of independent particles, without local fields or spin–orbit coupling. The free electrons' damping isn't calculated, but taken as 0.1 eV. The transitions between bands are smeared by 0.1 eV, and their lifetimes, which would smooth peaks and dips, are left out.", "A reflectance is a flat surface's at normal incidence, and the colour is that of its mirror reflection in daylight. They and ε are means over polarisations. The film is free-standing and has that mean ε, and the sunlight is AM1.5G. The sphere is far smaller than the wavelength, and a value for a range is a mean over photon energy. The dip is the lowest clear local minimum from 390 to 750 nm, and its place is only rough.", "r²SCAN puts the filled d bands of Cu too high, so any transitions from them begin too low, in a true metal by some tenths of an eV.", "The lowest plasmon is taken as the first energy at which ε₁ rises through zero with an ε₂ under 2, or under 5 if that zero is sharp. The strongest peak of energy loss can lie far higher. Over 8 eV ε₁ often grazes zero, so the plasmon can be many eV wide, and another zero could have counted. Its energy hasn't been tested against measurement."], "caution": "The crystal's structure or ground state is in some doubt; see the notes after the results.", "values": {"unscreened_plasma_energy_of_free_electrons_eV": 8.51, "lowest_plasmon_eV": 11.99, "interband_onset_eV": null, "reflectance_percent": {"450 nm": 83, "550 nm": 81, "633 nm": 70, "650 nm": 67}, "permittivity_at_633_nm": {"ε1": -12, "ε2": 47}, "dip_in_reflectance": {"wavelength_nm": 730, "reflectance_percent": 53}, "interband_ε2": {"0.5 eV": 36, "0.75 eV": 37, "1 eV": 16, "1.25 eV": 12, "1.5 eV": 12, "2 eV": 45, "3 eV": 6.8, "5 eV": 4.1}, "plasmonic_quality_−ε1/ε2_at_633_nm": 0.25, "colour_CIELAB": {"L*": 91, "a*": -5, "b*": -3, "C*": 5}, "sunlight_absorbed_by_an_opaque_piece_percent": 21, "daylight_through_a_10_nm_film_percent": 10, "absorption_of_a_small_sphere_in_water_um2_per_um3": {"400 to 700 nm": 7.2, "700 to 1350 nm": 4.1}, "mean_interband_ε2_from_800_to_2500_nm": 22}, "structure": {"cell": {"a": 6.295}, "sites": [["Cu", "4a", 0, 0, 0], ["In", "8c", 0.25, 0.25, 0.25]], "relaxed_in": "r²SCAN", "starting_structure": "a calculated one from the Alexandria database"}, "ground_state": {"method": "r²SCAN", "program": "dft", "energy_above_hull_meV_per_atom": 0, "magnetic_order": "none"}, "notes_on_the_results": {"notes": ["The mean ε₁ first rises through zero at 1.69 eV, but with an ε₂ of 19 that is too damped to count as a plasmon. The lowest zero that is sharp, or has little loss, is the plasmon at 11.99 eV.", "Up to 8 eV, the mean ε₂ of the transitions between bands has local peaks of 46 at 2.0 eV and 5.0 at 4.6 eV. It is already over 1 at 0.3 eV, the lowest energy that is looked at, so no onset is given. A clear window, in which it stays under 1 just above the plasmon, is looked for only where the plasmon lies under 5 eV.", "Between 0.5 and 5 eV, a small sphere of it in water absorbs with its most prominent peak at 1.63 eV, where its cross-section for each volume is 11 μm² per μm³ and ε is −5.4 + 16i. By 5 eV that cross-section has risen further, to 119. The sphere's plasmon needs ε₁ near −3.5 and a small ε₂.", "The remaining notes are on the crystal's structure and ground state.", "Learned potentials relaxed some other structures of this formula and put them higher, and DFT didn't calculate them, so one may still be lower."]}, "run_times": {"this_property": ["r²SCAN single point with independent-particle optics (3 atoms, 1,024 k-points, 19 empty bands, k·p interpolation between the k-points): 36 s on 4 vCPUs (AMD EPYC)."]}}